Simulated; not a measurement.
{"formula": "VTeSe", "space_group": "C2/m", "property": "band gap", "method": {"name": "HSE06, without phonons or spin–orbit coupling", "program": "dft", "known_error": "In our tests HSE06 left no gap in two magnets that are measured to have one of about 1 eV or more."}, "notes": ["The calculation keeps the crystal's symmetry, so it could miss a gap that needs orbitals or charges to order, or atoms to pair.", "The remaining notes are on the crystal's structure and ground state.", "Without a U, r²SCAN+rVV10 can turn an insulating sulfide or selenide with moments into a metal, as r²SCAN did GaV₄S₈ in our tests, though most such metals had no gap in HSE06 either.", "r²SCAN+rVV10 can give a metal moments that are too large, or that the real one lacks, and can choose the wrong order."], "caution": "The crystal's structure or ground state is in some doubt; see the notes after the results.", "values": {"band_gap_eV": 0.0}, "structure": {"cell": {"a": 6.003, "b": 3.641, "c": 13.016, "beta": 90.56}, "sites": [["V", "4i", 0.0012, 0, 0.2216], ["Te", "4i", 0.333, 0, 0.6392], ["Se", "4i", 0.3332, 0, 0.1142]], "relaxed_in": "r²SCAN+rVV10", "starting_structure": "a calculated one from the Open Quantum Materials Database"}, "ground_state": {"method": "r²SCAN+rVV10", "program": "dft", "energy_above_hull_meV_per_atom": 99, "band_gap_eV": 0.0, "band_gap_with_spin_orbit_eV": 0.0, "magnetic_order": "antiferromagnetic", "kind_of_order_is_decided_in_this_method": false}, "notes_on_the_results": {"notes": ["The remaining notes are on the crystal's structure and ground state.", "The crystal's relaxation began in space group R-3m with 6 atoms in the primitive cell, and didn't keep that symmetry.", "Another structure of this formula, one from Alexandria in space group C2/m too but with its atoms arranged differently, lies 22 meV per atom below the crystal.", "The magnetic order is undecided, since the lowest states are too close to rank with confidence."]}, "run_times": {"this_property": ["HSE06 single point with band energies (12 atoms, 64 k-points, bands at 3 k-points, spin-polarised): 4.2 min on 16 vCPUs (Intel Xeon).", "HSE06 single point with band energies (12 atoms, 64 k-points, bands at 3 k-points, spin-polarised): 69 s on 32 vCPUs (AMD EPYC).", "PBEsol+U single point, 6 runs (12 atoms, 16 k-points, spin-polarised): 10 to 18 s each on 4 vCPUs, summing to 88 s.", "PBEsol+U search for the lowest filling of the orbitals (12 atoms, 16 k-points, spin-polarised, light settings): 4.7 min on 4 vCPUs (Intel Xeon).", "Together these used 2.1 vCPU-hours."]}}